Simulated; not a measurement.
{"step": "cyclo[C(O)CCHCHCHCHCHCH]* + O* → cyclo[C(O)CCCHCHCHCHCH]* + OH*", "face": "Cu(111)", "about": "Part of a network of reactions for the thermal atomic layer deposition of Cu on itself. The slab was cut from the crystal at rev-vdW-DF2's lattice (a = 3.608 Å), and is 6.2 Å thick, with its lowest 50% of atoms held. In rev-vdW-DF2's tests of this slab with Cl, CO and an adatom, a finer k-mesh than the energies' moved an energy of adsorption by up to 0.02 eV (1.4%), a wider cell (where the site was the same) by 0.03 eV (2.2%), and more held layers by 0.04 eV (3.0%), where the percentages are of those energies' mean size.", "method": "Plane-wave PAW DFT in our DFT code. rev-vdW-DF2 made the structures and vibrations, from starts that learned potentials proposed, and r²SCAN+rVV10, optB88-vdW and RPBE are single points on those structures. optB88-vdW is close kin to rev-vdW-DF2, so their agreement shows little, and RPBE has no dispersion, so it binds large fragments too weakly. A star marks what is adsorbed. Each fragment is alone in its cell on a clean face, where a film that grows is crowded and rough. Energies are electronic, with no zero-point energy unless they say so. The slab is Cu100, with its lowest 50 atoms held, in a cell of 1.41 nm² by 22.5 Å, with a dipole correction. Its k-mesh is 2×2 shifted for structures and 3×3 shifted for energies, which are extrapolated from a Gaussian smearing of 0.2 eV. Each energy had a search for lower electronic states. rev-vdW-DF2's also tested for a magnet, and the other methods have spin only where it found one. Wavenumbers are with the slab held still, so by the reduced mass the stretch of a bond to one of its atoms is too low, by up to about half where that atom is much the lighter. Reactants and products are each at their lowest found, and apart, from runs that aren't among those timed here. Atoms count as bonded within 1.22 times the sum of their covalent radii plus 0.1 Å, and hollows of different stacking aren't told apart.", "search": "The learned potential PET-MAD began 18 scans and 40 guesses with the bonds half made, and refined the lowest, which it also tried at 24 other places. Another learned potential climbed from 32 copies of the lowest tops. DFT tried 3 of the lowest paths, and a lower one may exist. Moves between sites and conformers are taken to be faster than the step. One calculator jumped between all these structures, which is the likely cause of any warning on its trajectory's energy.", "known_errors": ["Against 15 barriers of small molecules on Ru, Rh, Ir and NiAl, derived from measurements (three are those of functionals that match molecular beams, one of them RPBE), the mean absolute error was 0.41 eV (46% of the mean size) in rev-vdW-DF2, 0.50 (55%) in r²SCAN+rVV10, 0.35 (39%) in optB88-vdW and 0.16 (18%) in RPBE. On average rev-vdW-DF2 put the 7 from the gas 0.56 eV (77%) too low, the 5 splittings on the surface 0.29 eV (31%) too low and the 3 recombinations 0.28 eV (22%) too high. In rev-vdW-DF2, 29 differences between them of over 0.2 eV (0.87 on average) were 58% off, and 86% had the right sign. So rev-vdW-DF2 missed our pass mark (0.2 eV and 25%, with differences under 50% off and 85% right in sign). RPBE met it. Trends between faces are barely tested. No measured case had a halogen, a precursor or a large ligand, or was on Mo or a silicide.", "A random 162 steps were searched again on PET-MAD alone, about three times as hard and from another seed. In rev-vdW-DF2 its top was over 0.1 eV lower (about 14% of a typical barrier) in 24, and that much higher in 11. Only 10 of the lower ones were converged saddles that lead to the products, and those were at most 0.5 eV lower.", "As a test of the program alone, VASP made r²SCAN+rVV10 single points on the same structures for 1099 steps of smaller fragments without spin. Its barriers differed from our DFT code's by a mean 0.004 eV (0.6% of their mean size), and by at most 0.03."], "outcome": "The top is a saddle that was converged on DFT's forces, with a negative curvature along its mode. DFT relaxations from its two sides gave the structures before and after it. Those could stop at 0.05 eV/Å, so either may be a shelf and no true minimum.", "top_above_the_reactants_eV": {"rev-vdW-DF2": 1.25, "r²SCAN+rVV10": 1.41, "optB88-vdW": 1.26, "RPBE": 1.16, "range": "0.25 eV, 20% of their mean size (0.16 eV without RPBE)"}, "reaction_energy_eV": {"rev-vdW-DF2": 0.1, "r²SCAN+rVV10": 0.1, "optB88-vdW": 0.19, "RPBE": 0.02, "range": "0.17 eV, 166% of their mean size (0.09 eV without RPBE)", "signs": "too near zero to tell"}, "rates": {"about": "By transition-state theory, at kT/h over the highest in free energy of the top and the two sides, with no tunnelling, diffusion or count of equivalent paths. Where two fragments meet, a constant is per site, and is to be multiplied by both coverages. The adsorbate's atoms vibrate harmonically on a rigid slab, with imaginary modes and those under 50 cm⁻¹ raised to that, which understates the entropy of what is loosely bound.", "°C": [200, 300, 400], "forward": {"rev-vdW-DF2_zero_point_change_to_the_top_eV": -0.2, "rev-vdW-DF2_prefactor_over_the_top_at_300_°C_per_s": "4.2e+13", "log10_rate_constant_per_s": {"rev-vdW-DF2": [2.4, 4.4, 5.9], "r²SCAN+rVV10": [0.7, 3.0, 4.7], "optB88-vdW": [2.2, 4.3, 5.8], "RPBE": [3.4, 5.3, 6.6], "range": [2.7, 2.3, 1.9], "range_without_RPBE": [1.7, 1.4, 1.2]}}, "backward": {"rev-vdW-DF2_zero_point_change_to_the_top_eV": -0.13, "rev-vdW-DF2_prefactor_over_the_top_at_300_°C_per_s": "5.4e+12", "log10_rate_constant_per_s": {"rev-vdW-DF2": [1.8, 3.7, 5.1], "r²SCAN+rVV10": [0.1, 2.4, 3.9], "optB88-vdW": [2.7, 4.5, 5.7], "RPBE": [2.1, 3.9, 5.2], "range": [2.6, 2.1, 1.8], "range_without_RPBE": [2.6, 2.1, 1.8]}}}, "in_rev-vdW-DF2": {"apart": {"cyclo[C(O)CCHCHCHCHCHCH]*": "O to 2 Cu; C to 1 Cu (×5); C to 2 Cu", "O*": "O to 3 Cu", "OH*": "O to 3 Cu", "cyclo[C(O)CCCHCHCHCHCH]*": "C to 3 Cu (×2); C to 1 Cu (×3)"}, "along_the_path": {"before": {"eV_against_the_top_on_the_structures_mesh": -0.8, "parting_C4–H5_Å": 1.1, "forming_H5–O16_Å": 2.06, "bonded": "O to 1 Cu; C to 1 Cu (×2); C to 2 Cu; O to 3 Cu"}, "top": {"eV_against_the_top_on_the_structures_mesh": 0.0, "parting_C4–H5_Å": 1.47, "forming_H5–O16_Å": 1.15, "bonded": "O to 1 Cu; C to 1 Cu (×3); C to 2 Cu; O to 3 Cu"}, "after": {"eV_against_the_top_on_the_structures_mesh": -0.5, "parting_C4–H5_Å": 3.12, "forming_H5–O16_Å": 0.97, "bonded": "O to 1 Cu; C to 1 Cu (×3); C to 2 Cu; O to 3 Cu"}}, "at_the_top": {"bonds_to_the_slab_Å": {"O1–Cu(s)": [2.05], "C2–Cu(s)": [2.28], "C3–Cu(s)": [2.04, 2.13], "C4–Cu(s)": [2.35], "C14–Cu(s)": [2.22], "O16–Cu(s)": [1.95, 1.96, 2.09]}, "own_bonds_Å": {"O1–C2": 1.3, "C2–C3": 1.5, "C3–C4": 1.33, "C4–C6": 1.42, "C6–C8": 1.37, "C8–C10": 1.44, "C10–C12": 1.41, "C2–C14": 1.43, "C12–C14": 1.45, "H5–O16": 1.15}, "bader_charge_e": -1.57, "bader_charges_e": {"O1": -1.09, "C2": 0.72, "C3": -0.3, "C4": -0.24, "C6": 0.01, "C8": -0.01, "C10": -0.06, "C12": -0.08, "C14": -0.12, "O16": -1.04}, "work_function_eV": {"clean": 5.04, "with_it": 4.75}, "d_band_centre_of_the_bonded_atoms_when_clean_eV": -2.45, "largest_move_of_a_slab_atom_Å": 0.19, "wavenumbers_cm-1": "1184i 52 73 78 124 163 183 221 227 242 282 312 322 391 397 429 476 514 607 635 673 716 750 776 801 845 871 912 937 964 1034 1094 1177 1223 1245 1247 1291 1367 1383 1414 1437 1509 1575 2940 3000 3029 3041 3056", "structure_Å": "O1 0.00 0.00 2.04; C2 0.55 1.17 2.02; C3 -0.29 2.37 1.65; C4 -0.40 3.52 2.31; H5 -1.50 4.40 1.89; C6 0.29 4.21 3.34; H7 -0.32 4.78 4.05; C8 1.64 4.46 3.34; H9 1.99 5.27 3.98; C10 2.69 3.80 2.62; H11 3.66 4.31 2.70; C12 2.83 2.45 2.24; H13 3.89 2.15 2.19; C14 1.96 1.30 2.16; H15 2.46 0.34 2.36; O16 -2.24 5.02 1.26; Cu(s) 0.11 -0.76 0.14; Cu(s) 1.53 1.45 -0.02; Cu(s) -1.22 1.55 0.03; Cu(s) 0.19 3.69 0.05; Cu(s) -2.55 3.64 -0.08; Cu(s) -3.73 5.94 0.12; Cu(s) -1.06 5.97 0.01"}}, "notes": ["Whatever has over nine atoms other than H is in a wider cell than the rest. Each energy is taken against its own cell's clean slab."], "run_times": ["a search for a fragment's poses with the learned potential PET-MAD (115 atoms): 1,080 s on 16 vCPUs (Intel Xeon).", "a search for a step's saddles with the learned potential PET-MAD (116 atoms): 1,092 s on 16 vCPUs (AMD EPYC).", "rev-vdW-DF2 search for a saddle and its ends in our DFT code, with the learned potential PET-MAD choosing the steps (116 atoms): 5,465 s on 16 vCPUs (Intel Xeon).", "rev-vdW-DF2 relaxation of a slab in our DFT code (100 atoms): 52 s on 16 vCPUs (AMD EPYC).", "rev-vdW-DF2 single point on a slab in our DFT code, with a search for lower electronic states, 3 runs (100 to 116 atoms): 53 to 840 s each on 16 vCPUs (AMD EPYC, Intel Xeon).", "r²SCAN+rVV10 single point on a slab in our DFT code, with a search for lower electronic states, 2 runs (100 to 116 atoms): 388 to 914 s each on 16 vCPUs (Intel Xeon).", "optB88-vdW single point on a slab in our DFT code, with a search for lower electronic states, 2 runs (100 to 116 atoms): 138 to 371 s each on 16 vCPUs (Intel Xeon).", "RPBE single point on a slab in our DFT code, with a search for lower electronic states, 2 runs (100 to 116 atoms): 48 to 104 s each on 16 vCPUs (AMD EPYC).", "searches for saddles and their ends with a learned potential, and not DFT (116 atoms): 9 s on one shared H100.", "rev-vdW-DF2 force constants of an adsorbate by finite differences in our DFT code, 3 runs (116 atoms): 1,082 to 2,027 s each on 16 vCPUs (AMD EPYC, Intel Xeon)."]}